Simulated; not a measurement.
{"formula": "RhGeF6", "space_group": "P-1", "property": "Bader charges", "method": {"name": "r²SCAN, with Bader's analysis of the density", "program": "our DFT code", "known_error": "In our tests on over 100 crystals, our DFT code's and VASP's mean charges of an element differed by 0.01 e in the median, and by about 0.3 e at most, in perchlorates, where our DFT code's match a calculation with all the electrons."}, "notes": ["A Bader charge is not an oxidation state: in a salt it's usually smaller, and in an alloy it also counts how the atoms share the space.", "Our own script averages the atoms' charges, and gives any maximum of the density on a bond between two like atoms of a non-metal or metalloid to those atoms.", "The remaining notes are on the crystal's structure and ground state.", "r²SCAN can choose the wrong magnetic order, or give one to a crystal that really has none."], "caution": "The crystal's structure or ground state is in some doubt; see the notes after the results.", "values": {"mean_charges_e": {"Rh": 1.38, "Ge": 2.8, "F": -0.7}, "mean_basin_volumes_Å3": {"Rh": 15.1, "Ge": 5.5, "F": 12.9}}, "structure": {"cell": {"a": 4.865, "b": 5.064, "c": 5.261, "alpha": 63.94, "beta": 89.71, "gamma": 61.03}, "sites": [["Rh", "1a", 0, 0, 0], ["Ge", "1f", 0.5, 0, 0.5], ["F", "2i", 0.123, 0.1513, 0.2606], ["F", "2i", 0.2643, 0.1514, 0.7321], ["F", "2i", 0.4446, 0.4132, 0.2878]], "relaxed_in": "r²SCAN", "starting_structure": "a calculated one from the Alexandria database"}, "ground_state": {"method": "r²SCAN", "program": "our DFT code", "energy_above_hull_meV_per_atom": 26, "magnetic_order": "ferromagnetic", "kind_of_order_is_decided_in_this_method": false}, "notes_on_the_results": {"notes": ["The remaining notes are on the crystal's structure and ground state.", "The magnetic order is undecided, since the lowest states are too close to rank with confidence.", "The gap depends on the order: in r²SCAN and on the same k-points, another state, with opposed spins and no net moment, has a gap that is 0.18 eV wider.", "Without a U, the gap in r²SCAN of a compound with moments on an open d shell can be several times too narrow.", "The ground state leaves out spin–orbit coupling, which is strong on Rh, and can change or remove the moments, and with them the order and any gap."]}, "run_times": {"this_property": ["Our DFT code, r²SCAN single point with Bader charges (8 atoms, 432 k-points, spin-polarised): 41 s on 16 vCPUs (AMD EPYC)."]}}